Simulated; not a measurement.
{"formula": "Sr(BrO3)2", "space_group": "Cc", "property": "relaxed structure and formation energy", "method": {"name": "r²SCAN", "program": "dft", "known_error": "On oxides and halides in our tests, it missed measured formation enthalpies by 0.07 eV per atom and volumes by 1% on average. Its competing phases and elements may have used any of our builds. Put on one zero, their energies agreed within 0.13 meV per atom in nine of ten, but about one magnetic run in fifty ended in another state."}, "notes": ["A learned potential took the relaxation's first steps, and DFT finished it. No distortion of lower symmetry was looked for, except any that an order of spins or orbitals brings, so the crystal may be unstable against one.", "The hull is built from a list of measured and predicted phases of these elements, in the same method. Most of those were relaxed by a learned potential and then loosely by DFT, which in a few left the potential's cell as it was.", "A label such as Br1 counts that element's sites, in the structure's order.", "The formation energy is relative to fcc Sr (ferromagnetic in r²SCAN, unlike the real metal; the moments lower that metal by about 8 meV per Sr atom), solid Br₂ and O₂ molecules.", "The gap in r²SCAN is typically 20 to 30% too narrow, by our tests."], "values": {"formation_energy_eV_per_atom": -0.728, "energy_above_hull_meV_per_atom": 98, "cohesive_energy_eV_per_atom": 3.12, "band_gap_eV": 4.91, "gap_is_direct": false, "least_direct_gap_eV": 4.93, "density_g_per_cm3": 3.97, "volume_Å3_per_atom": 15.95, "magnetic_order": "none", "dimensions_of_bonding": 3, "is_polar": true, "nearest_neighbours_Å": {"Br–O": 1.65, "Sr–O": 2.52}, "neighbours": {"Sr": "8 O at 2.52 to 2.79 Å [1 more O at 3.26 Å]", "Br1 and Br2": "3 O at 1.65 to 1.68 Å [BrO₃ trigonal pyramid]", "O1 and O4": "1 Br at 1.67 to 1.68 Å and 2 Sr at 2.66 to 2.79 Å", "O2, O3, O5 and O6": "1 Br at 1.65 to 1.66 Å and 1 Sr at 2.52 to 2.57 Å"}, "lowest_mixture_of_other_formulas": [{"formula": "O2", "space_group": "C2/m", "share_of_atoms": 0.667, "formation_energy_eV_per_atom": -0.028, "structure_is_from": "the Materials Project"}, {"formula": "SrBr2", "space_group": "Pnma", "share_of_atoms": 0.333, "formation_energy_eV_per_atom": -2.42, "structure_is_from": "the Materials Project"}], "energy_above_that_mixture_meV_per_atom": 98}, "structure": {"cell": {"a": 7.591, "b": 11.775, "c": 7.435, "beta": 120.22}, "sites": [["Sr", "4a", 0, 0.1243, 0], ["Br", "4a", 0.0321, 0.4371, 0.9703], ["Br", "4a", 0.0914, 0.1855, 0.5447], ["O", "4a", 0.0297, 0.0815, 0.3709], ["O", "4a", 0.148, 0.1139, 0.7583], ["O", "4a", 0.1669, 0.4684, 0.4272], ["O", "4a", 0.1986, 0.3335, 0.1037], ["O", "4a", 0.3176, 0.2255, 0.5869], ["O", "4a", 0.3896, 0.1243, 0.2404]], "relaxed_in": "r²SCAN", "before_relaxation": {"source": "a calculated one from the Materials Project", "space_group": "Cc", "cell": {"a": 7.591, "b": 11.744, "c": 7.427, "beta": 120.2}, "sites": [["Sr", "4a", 0, 0.1243, 0], ["Br", "4a", 0.0317, 0.4375, 0.9706], ["Br", "4a", 0.0916, 0.1858, 0.5446], ["O", "4a", 0.0263, 0.0817, 0.3685], ["O", "4a", 0.1475, 0.1129, 0.7583], ["O", "4a", 0.1657, 0.4664, 0.4272], ["O", "4a", 0.1998, 0.3332, 0.1035], ["O", "4a", 0.3197, 0.224, 0.5871], ["O", "4a", 0.3895, 0.1242, 0.2391]]}}, "notes_on_the_results": {"notes": ["Through its 8 O, Sr shares corners with 4 Sr and 8 Br. Through its 3 O, each Br shares corners with 4 Sr.", "Another structure of this formula, one built by analogy with a form of BaBr₂O₆, in space group C2/c, lies 3 meV per atom below the crystal, which counts as a tie, and its volume is about 3% larger.", "The relaxed crystal is itself among the listed phases, one from the Materials Project, and the Materials Project or the COD lists a sample in its space group.", "No moments survive from a start with parallel spins.", "The band gap is indirect, from a point near k = (0.19, 0, −0.19) to a point near k = (0.49, 0, −0.34). At their nearest, the two edges' k-points lie 0.25 Å⁻¹ apart. The least direct gap lies at a point near k = (0.43, 0, −0.28). Here k is in the reciprocal axes of the conventional cell."]}, "run_times": {"relaxation_and_ground_state": ["The learned potential PET-MAD, first guess at the structure, which DFT may not use (18 atoms): 14 s on 4 vCPUs (AMD EPYC).", "r²SCAN single point (18 atoms, 36 k-points, spin-polarised): 28 s on 4 vCPUs (AMD EPYC).", "r²SCAN single point (18 atoms, 150 k-points): 9 s on 16 vCPUs (AMD EPYC).", "r²SCAN relaxation (18 atoms, 36 k-points, 6 steps): 15 s on 16 vCPUs (AMD EPYC).", "r²SCAN single point with band energies (18 atoms, 36 k-points, bands at 80 k-points): 15 s on 16 vCPUs (AMD EPYC).", "r²SCAN single point with band energies, 2 runs (18 atoms, 36 k-points): 16 s (bands at 31 k-points) and 24 s (bands at 26 k-points) on 4 vCPUs (AMD EPYC).", "Together these used 16 vCPU-minutes."]}}